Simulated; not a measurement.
{"formula": "Bi", "space_group": "Pnma", "property": "Bader charges", "method": {"name": "r²SCAN+rVV10, with Bader's analysis of the density", "program": "our DFT code", "known_error": "In our tests on over 100 crystals, our DFT code's and VASP's mean charges of an element differed by 0.01 e in the median, and by about 0.3 e at most, in perchlorates, where our DFT code's match a calculation with all the electrons."}, "notes": ["Sites are numbered by element in the order of the structure's list, and are given only where an element's atoms differ by 0.05 e or more.", "A Bader charge is not an oxidation state: in a salt it's usually smaller, and in an alloy it also counts how the atoms share the space.", "Our own script averages the atoms' charges, and gives any maximum of the density on a bond between two like atoms of a non-metal or metalloid to those atoms.", "Electrons between the atoms, as in an electride, count as an atom's unless the density has a maximum there.", "The values leave out spin–orbit coupling."], "structure": {"cell": {"a": 13.104, "b": 6.384, "c": 6.633}, "sites": [["Bi", "4c", 0.024, 0.25, 0.1761], ["Bi", "4c", 0.2206, 0.25, 0.6598], ["Bi", "4c", 0.2569, 0.25, 0.2033], ["Bi", "4c", 0.4868, 0.25, 0.7838]], "relaxed_in": "r²SCAN+rVV10", "starting_structure": "a calculated one from the Alexandria database"}, "values": {"mean_charges_e": {"Bi": 0.0}, "charges_of_unlike_sites_e": {"Bi1": 0.04, "Bi2": 0.02, "Bi3": -0.02, "Bi4": -0.03}, "mean_basin_volumes_Å3": {"Bi": 34.7}}, "ground_state": {"method": "r²SCAN+rVV10", "program": "our DFT code", "energy_above_hull_meV_per_atom": 50, "magnetic_order": "none"}, "notes_on_the_results": {"notes": ["The remaining notes are on the crystal's structure and ground state.", "The crystal lies 50 meV per atom above another structure of this formula, a measured one (COD 9009658) in space group R-3m."]}, "run_times": {"this_property": ["Our DFT code, r²SCAN+rVV10 single point with Bader charges (16 atoms, 180 k-points): 29 s on 16 vCPUs (Intel Xeon)."]}}